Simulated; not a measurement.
{"formula": "TlGdW2O8", "space_group": "P-3m1", "property": "effective masses", "method": {"name": "r²SCAN without spin–orbit coupling or phonons, as the bare bands' conductivity masses, averaged over each edge's carriers at 300 K", "program": "The DFT code and BoltzTraP2 26.3.1", "known_error": "We have no test on magnets, whose masses depend strongly on the functional."}, "notes": ["A carrier's mass is the harmonic mean over directions.", "The distance to the next band is the least at one k-point, among the states within 0.1 eV of the edge.", "A density-of-states mass is that of one band with both spins which would hold as many carriers.", "Spin–orbit coupling on its heavy atoms can change the masses markedly.", "The moments are held in their order, which a real crystal may have lost at 300 K. Another order, even of nearly the same energy, can halve or double a heavy mass.", "The remaining notes are on the crystal's structure and ground state.", "In a wide-gap oxide of Ti, V, Nb, Ta, Mo or W, the gap in r²SCAN is typically 0 to 15% below the measured edge of absorption, by our tests.", "With spin–orbit coupling a gap in r²SCAN is usually too narrow, so it needn't be nearer the real one than the gap without.", "r²SCAN can choose the wrong magnetic order, or give one to a crystal that really has none."], "caution": "The crystal's structure or ground state is in some doubt; see the notes after the results.", "structure": {"cell": {"a": 6.037, "c": 7.583}, "sites": [["Tl", "1a", 0, 0, 0], ["Gd", "1b", 0, 0, 0.5], ["W", "2d", "1/3", "2/3", 0.236], ["O", "2d", "1/3", "2/3", 1.0069], ["O", "6i", 0.1714, 0.8286, 0.3134]], "relaxed_in": "r²SCAN", "starting_structure": "a calculated one from the Open Quantum Materials Database"}, "values": {"electron_mass_mₑ": 1.4, "electron_masses_by_direction_mₑ": {"in the ab plane": 0.98, "along c": 29}, "electron_density_of_states_mass_mₑ": 2.5, "effective_density_of_conduction_states_at_300_K_per_cm3": 9.8e+19, "conduction_bottom_at": "Γ", "distance_to_the_next_conduction_band_of_its_spin_eV": 0.0, "distance_to_the_conduction_bottom_of_the_other_spin_eV": 0.16, "hole_mass_mₑ": 2.9, "hole_masses_by_direction_mₑ": {"in the ab plane": 26, "along c": 1.0}, "hole_density_of_states_mass_mₑ": 4.4, "effective_density_of_valence_states_at_300_K_per_cm3": 2.3e+20, "valence_top_at": "A", "distance_to_the_next_valence_band_of_its_spin_eV": 0.13, "distance_to_the_valence_top_of_the_other_spin_eV": 0.06}, "ground_state": {"method": "r²SCAN", "program": "dft", "energy_above_hull_meV_per_atom": 72, "magnetic_order": "ferromagnetic", "kind_of_order_is_decided_in_this_method": false}, "notes_on_the_results": {"notes": ["Two bands of one spin meet at the conduction bottom, to within 5 meV.", "The remaining notes are on the crystal's structure and ground state.", "The crystal lies 72 meV per atom above another structure of this formula, one from the Materials Project in space group C2/c.", "The magnetic order is undecided, since the lowest states are too close to rank with confidence.", "The gap depends on the order: in r²SCAN and on the same k-points, another state, with opposed spins and no net moment, has a gap that is 0.09 eV wider."]}, "run_times": {"this_property": ["r²SCAN single point with band energies, 5 runs (12 atoms, 144 k-points, spin-polarised): from 11 s (bands at 38 k-points) to 35 s (bands at 320 k-points) on 16 vCPUs (Intel Xeon), summing to 2.0 min.", "r²SCAN single point with band energies (12 atoms, 144 k-points, bands at 1 k-point, spin-polarised): 20 s on 4 vCPUs (Intel Xeon).", "BoltzTraP2, band interpolation and Boltzmann transport (12 atoms, 24 bands, 479 irreducible k-points): 10 s on 4 vCPUs (AMD EPYC).", "Together these used 34 vCPU-minutes."]}}